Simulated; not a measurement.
{"formula": "AcZrSbO6", "space_group": "P-31c", "property": "refractive index and optical absorption", "method": {"name": "r²SCAN by independent particles, moved to HSE06's gap, without excitons, local fields, phonons or spin–orbit coupling", "program": "dft", "known_error": "In our tests on 54 crystals with direct gaps over 1.2 eV, it missed the refractive index measured below the gap by 3% on average, while Abbe numbers were about a quarter too high, and absorption near the edge was often only half the measured."}, "notes": ["If p, d or f levels of Sb form a band edge, spin–orbit coupling mixes them, which can brighten a weak or forbidden transition, though not one that parity forbids, and can shrink the spread between polarisations.", "The remaining notes are on the crystal's structure and ground state.", "The gap in r²SCAN is typically 20 to 30% too narrow, by our tests."], "caution": "Some of these results are doubtful; see the notes after them.", "values": {"refractive_index_at_long_wavelengths": 1.89, "electronic_permittivity": 3.57, "refractive_index_at_589_nm": 1.92, "refractive_index_at_589_nm_by_polarisation": {"across c": 1.94, "along c": 1.88}, "birefringence_at_long_wavelengths": 0.06, "birefringence_at_589_nm": 0.065, "abbe_number": 44, "onset_of_direct_absorption_at_1_per_μm_eV": 5.69, "onset_above_band_gap_eV": 0.51, "onset_of_direct_absorption_at_10_per_μm_eV": 5.98, "direct_absorption_at_589_nm_per_μm": 0, "efficiency_of_an_ideal_solar_cell_0.5_μm_thick_by_direct_absorption_percent": 0.0}, "structure": {"cell": {"a": 5.448, "c": 10.641}, "sites": [["Ac", "2b", 0, 0, 0], ["Zr", "2c", "1/3", "2/3", 0.25], ["Sb", "2d", "2/3", "1/3", 0.25], ["O", "12i", 0.0155, 0.3818, 0.6449]], "relaxed_in": "r²SCAN", "starting_structure": "a calculated one from the Alexandria database"}, "ground_state": {"method": "r²SCAN", "program": "dft", "energy_above_hull_meV_per_atom": 35, "magnetic_order": "none"}, "notes_on_the_results": {"notes": ["Every transition is moved up by 1.06 eV, which makes the least direct gap 5.18 eV, as in HSE06. That is also its band gap.", "The transition across r²SCAN's least direct gap, at Γ, is weak: its Kane energy 2|p|²/m is 0.20 eV, as a mean over polarisations (0.00 across c and 0.60 along c). The first transition at that point whose mean Kane energy is 1 eV or more lies 0.77 eV higher.", "Direct absorption that is under 1 per μm, but can still matter in a thick piece, begins at the least direct gap of 5.18 eV.", "Some polarisation reaches 1 per μm at 5.66 eV, and at 5.74 eV all of them do, a spread of 0.08 eV. By axis, it is first reached at 5.74 eV across c and 5.66 eV along c.", "Up to 12 eV, the mean ε₂, smoothed by 0.1 eV, has peaks of 2.6 at 6.4 eV and 6.8 at 9.8 eV.", "Spin–orbit coupling, which is left out, narrows the least direct gap by 0.08 eV, and may move the onsets by as much.", "The onsets share the error of HSE06's gap. In our tests on crystals other than halides to which it gave 4 to 6 eV, HSE06 missed 14 measured band gaps by 0.4 eV on average, nearly always too narrow, and 28 edges of absorption by as much, either way."]}, "run_times": {"this_property": ["HSE06 single point (18 atoms, 32 k-points): 26 s on 16 vCPUs (Intel Xeon).", "r²SCAN single point with independent-particle optics, 2 runs (18 atoms, 75 k-points): 26 s (1 k-point for the optics, 67 empty bands) and 10 min (92 empty bands, k·p interpolation between the k-points) on 4 vCPUs (Intel Xeon).", "Together these used 50 vCPU-minutes."]}}